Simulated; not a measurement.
{"film": "amorphous In–Ga–Zn oxide (In:Ga:Zn = 1:4:1)", "defect": "one added H", "method": "Plane-wave PAW DFT in VASP 6.6.1, with the potentials In_d, Ga_d_GW, Zn, O and H, at 450 eV, in a periodic amorphous cell of about 72 metal atoms, made self-consistent at the one k-point (¼, ¼, ¼). Each run begins with a rough one in PBEsol, which in a charged cell gives a BRMIX warning, as it starts from neutral atoms. Every run is a single point at a structure that r²SCAN relaxed in our DFT code, in a cell that a learned potential had quenched. A defect's structure is a minimum from a search about one site. It needn't be the lowest there, nor its charge the stable one. The cell has one defect for about 100 O, and a uniform background cancels any charge. Its O are matched to the perfect film's by the least movement, which also names any vacant site, and a distance from the defect is from the nearest of that site and its H. r²SCAN and LAK are meta-GGAs, and HSE06 is a screened hybrid. A shift is a core electron's binding energy, as XPS sees it, less its element's mean in the perfect cell. An initial-state shift has no hole, and is that of the depth of r²SCAN's 1s level, for the metals too. A shift with the hole comes from the cost in total energy of taking an electron from one atom's O 1s, In 3d, Ga 2p or Zn 2p shell and out of the cell, while the valence electrons relax, without spin, and the atoms and the other core electrons are held. That cost less the 1s level's depth is set against its mean over eight O, or two atoms of that metal, drawn at random from the perfect cell, and the difference is added to the initial-state shift. A defect's cell is aligned with the perfect one on the levels of the half of the atoms that lie furthest from the defect. The atoms described are any hydroxyl's O, the nearest metal to any H on metal and, where electrons are trapped, the nearby metal or pair of metals whose spheres gain most s electrons in r²SCAN. Beside an H, those must also match the metals that hold the electrons in our DFT code. If that leaves no O or no metal, the most changed one is added, which is that within 4 Å whose 1s level the defect moves most, up or down. In, Ga and Zn count as bonded to O within 2.65, 2.35 and 2.5 Å, and to H within 2.45, 2.2 and 2.25, and H to O within 1.3.", "film's_making": "The film is modelled by 8 cubic, periodic and stoichiometric cells of 174 atoms, with no surface and no hydrogen of their own. A learned potential cooled each from a melt, at 10 K/ps from 1,900 to 700 K, at no pressure. r²SCAN relaxed the cells to zero pressure, though a cube keeps a shear stress of about 1 GPa, and aged them: it put a vacancy (neutral, and +2) or a proton at each O, or a hydride beside each metal atom, relaxed, undid that and relaxed again, and kept any form that was over 0.04 eV lower with no O–O or metal–metal bond. A wider search can still find lower ones. A sputtered or ALD film isn't made so, and its structure may differ.", "known_errors": "An initial-state shift can have the wrong sign beside a defect: in our first 450 or so defects, r²SCAN's hole added 0.4 to 1.0 eV at a hydroxyl, and took 0.3 to 1.0 eV from a metal with trapped electrons, 0.2 ± 0.1 from a hydride's metal and 0.1 ± 0.2 from an O beside a vacancy. Beside a charged defect that was alone, with no free carriers, the shifts would be roughly 0.2 eV higher for each positive charge and lower for each negative one, which can be 100% of them, and that isn't added. The few drawn atoms leave the zero of the shifts with a hole unsure by about 0.04 eV, or 8% of a shift of 0.5 eV. In five defects' cells, a cutoff of 600 eV or four k-points moved r²SCAN's shifts by at most 0.01 eV, or 2% of their mean size. Between gases, such shifts were within about 5% of those of PySCF with all electrons, though each metal had only two or three gases. No larger cell was tried, and no second code has repeated a film.", "lab_check": "Against hydroxyls' measured O 1s shifts in eight crystalline hydroxides and oxyhydroxides, r²SCAN's were 14% (0.16 eV) off on average, mostly too small, which passes our bar of 25%. LAK's and HSE06's were 12% off. In amorphous InGaZnO₄, ZnGa₂O₄ and ZnAl₂O₄, seven separations of O 1s from a metal's line, less the same in that metal's own oxide, were 92% (0.23 eV) off in r²SCAN, which misses that bar, though the sources themselves scatter by 0.1 to 0.3 eV. The shifts of metal–metal bonds in GaSe and InSe had the right sign and were 33% too small, but are too few for a test. No shift at a vacancy or a hydride was checked.", "series": "XPS shifts: added H atoms in amorphous In–Ga–Zn oxide (In:Ga:Zn = 1:4:1)", "cell": {"name": "cell 2, site 164", "atoms_with_no_defect": "In12 Ga48 Zn12 O102", "side_Å": 12.82, "film's_density_g/cm³": 5.53}, "charge": "−1", "hydrogen_is": "H on metal", "atoms_within_4_Å_of_the_defect_or_described_below,_by_their_numbers_in_this_cell,_xyz_in_Å": "H 174: 0.00 0.00 0.00; Ga 13: 0.06 -0.99 1.19; Zn 71: 0.97 1.37 -0.30; O 168: -0.94 2.01 -0.11; O 84: 1.16 -2.28 0.43; O 127: 0.12 -1.43 -2.17; O 144: -1.59 -1.80 1.14; O 155: 2.69 0.29 0.29; O 145: 1.11 1.10 -2.23; O 164: 0.35 -0.18 2.85; Ga 15: 1.68 -2.00 -1.32; Ga 57: -1.90 2.34 1.36; Ga 55: 0.01 0.14 -3.36; O 115: -1.67 0.94 -3.10; O 141: 1.63 3.26 0.23; In 9: -2.43 2.19 -1.64; O 103: -2.57 1.16 2.56; Ga 52: -1.33 0.30 3.66", "about_this_form": ["This form came from a search for H on metal, which usually isn't the lowest at this charge: in r²SCAN a hydroxyl beside a metal–metal bond is often lower."], "atoms": [{"line": "O 1s of atom 168", "is": "the most changed O within 4 Å", "neighbours_(and_how_many_O_each_metal_has)": "Ga at 1.79 Å (4 O), Zn at 2.02 Å (4 O), In at 2.14 Å (5 O); H at 2.22 Å", "from_the_defect_Å": 2.22, "in_the_perfect_film": "Ga at 1.80 Å (4 O), Zn at 1.94 Å (4 O), In at 2.20 Å (6 O)", "moved_from_there_Å": 0.45, "initial-state_shift_in_r²SCAN_eV": -0.69, "of_which_the_change_from_the_perfect_film_eV": -0.38, "shift_with_the_hole_eV": {"r²SCAN": -0.82, "LAK": -0.86, "HSE06": -0.85}}, {"line": "Ga 2p of atom 13", "is": "the nearest metal to an H on metal", "neighbours": "O at 1.84, 1.85 and 1.87 Å; H at 1.55 Å; nearest metal Zn at 2.94 Å", "from_the_defect_Å": 1.55, "in_the_perfect_film": "O at 1.82, 1.83, 1.84 and 1.94 Å; nearest metal Ga at 2.96 Å", "moved_from_there_Å": 0.67, "initial-state_shift_in_r²SCAN_eV": -0.06, "of_which_the_change_from_the_perfect_film_eV": -0.3, "shift_with_the_hole_eV": {"r²SCAN": -0.21, "LAK": -0.24, "HSE06": -0.22}}], "other_atoms_within_4_Å": {"columns": "the atom (and its neighbours), its distance from the defect in Å, its initial-state shift in r²SCAN, and the change in that from the perfect film, in eV", "rows": ["Zn 71 (4 O and 1 H, was 4 O) 1.71 0.15 -0.06", "O 84 (Ga3) 2.59 0.01 -0.14", "O 127 (Ga3) 2.60 0.13 0.01", "O 144 (Ga2Zn) 2.66 -0.02 -0.19", "O 155 (Ga2Zn) 2.72 -0.21 -0.32", "O 145 (Ga2Zn) 2.73 -0.45 -0.05", "O 164 (Ga4, was Ga3) 2.87 0.28 0.06", "Ga 15 (4 O) 2.92 0.18 0.01", "Ga 57 (4 O) 3.31 -0.34 -0.07", "Ga 55 (5 O) 3.36 -0.41 0.07", "O 115 (In2Ga) 3.64 -0.61 0.05", "O 141 (InGaZn2) 3.66 0.64 0.02", "In 9 (5 O, was 6 O) 3.66 -0.47 -0.04", "O 103 (Ga2Zn) 3.81 -0.01 0.02", "Ga 52 (4 O) 3.90 0.20 0.05"]}, "initial-state_shifts_in_r²SCAN_of_the_cell's_102_O": {"mean_change_from_the_perfect_film_of_the_10_within_4_Å_eV": -0.09, "greatest_eV": {"here": 1.16, "at_the_same_sites_in_the_perfect_film": 1.29}, "number_over_+0.8_eV": {"here": 2, "at_the_same_sites_in_the_perfect_film": 1}}, "rough_addition_to_the_shifts_beside_the_defect_if_it_were_alone,_with_no_background_or_free_carriers,_as_a_point_charge_in_the_film's_calculated_static_permittivity_eV": -0.22, "mean_seconds_for_one_hole_on_16_vCPUs,_with_the_last_two_starting_from_r²SCAN's_orbitals": {"the start in PBEsol": 288, "r²SCAN": 488, "LAK": 476, "HSE06": 3261}, "run_times": ["r²SCAN ground state, with core levels and field gradients, in VASP, 2 runs (174 to 175 atoms): 602 to 726 s each on 16 vCPUs (AMD EPYC, Intel Xeon).", "single points with a core hole in r²SCAN, then LAK, then HSE06, in VASP, 2 runs (175 atoms): 3,960 to 5,069 s each on 16 vCPUs (AMD EPYC).", "LAK ground state, with core levels and field gradients, in VASP (175 atoms): 895 s on 16 vCPUs (Intel Xeon).", "HSE06 ground state, with core levels and field gradients, in VASP (175 atoms): 4,065 s on 16 vCPUs (AMD EPYC)."]}